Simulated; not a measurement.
{"property": "core-level binding energies and their shifts (XPS)", "surface": "chlorinated α-Al₂O₃(0001), with 5.1 terminal Cl and 5.1 bridging OH per nm²", "species": "What this step leaves on the surface.", "step": "First ligand exchange, on chlorinated α-Al₂O₃(0001), with 5.1 terminal Cl and 5.1 bridging OH per nm²: AlMe₂(OiPr) monomer binds at O–H and loses Me as CH₄", "equation": "O–H* + AlMe₂(OiPr) → O–AlMe(OiPr)* + CH₄", "notation": "A star marks what is bound to the surface. Me is methyl and OiPr is isopropoxo. AlMe₂(OiPr) arrives as a monomer. Such compounds can form dimers or chains, and the energies leave out what it takes to part those.", "molecules": ["AlMe₂(OiPr), isopropoxodimethylaluminium (DMAI)", "CH₄, methane"], "structure_from": "r²SCAN+rVV10 in our DFT code relaxed it, after a search with a learned potential. In that functional the step's energy is -2.80 eV, where a negative one is downhill. That doesn't show that the step occurs, and the product may have lower forms.", "series": ["Core levels after a step on several surfaces: AlMe₂(OiPr) monomer binds at X–H and loses Me as CH₄, changing the surface", "Core levels after a step on chlorinated α-Al₂O₃(0001), with 5.1 terminal Cl and 5.1 bridging OH per nm²: a precursor of Al binds at O–H and loses Me as CH₄, changing the rest of the precursor"], "slab": "The slab was cut from the bulk crystal, with 4 Al–O₃–Al layers, of which the lowest is held. One HCl was split at each outer Al. Its back has the same ending, which is held too. Here its cell has 14 Cl, 57 Al, 85 O, 23 H and 4 C in all, on 1.37 nm², which makes 0.73 of the added species per nm².", "definition": "A binding energy is the energy that takes one electron out of that atom's core shell, with the other electrons relaxed and the nuclei held, as in the main line of an X-ray photoelectron spectrum (XPS). It counts from the clean face's vacuum level, with the substrate's own lines held where they are on the clean face, as spectra are aligned in practice. A measured spectrum counts from the sample's Fermi level, and so lies several eV lower, so it's the distances between the lines here, the substrate's included, that compare with one. A shift is this line less the other, so that a positive one is a higher binding energy. Its initial-state part is the change in the depth of the shell's Kohn–Sham level without a hole, and its final-state part is the rest, which is negative where the hole is better screened. Satellites, multiplets and vibrations are left out.", "method": "Plane-wave PAW DFT in VASP 6.6.1, in r²SCAN, HSE06 and PBEsol, all on that one structure, with a cutoff of 450 eV, real-space projectors, Gaussian smearing of 0.05 eV, the Γ point, and the Coulomb kernel cut off across the vacuum. The PAW files are Cl_GW, Al_GW, O, H and C. Each energy is the difference of two self-consistent total energies, with and without the hole (ΔSCF). The hole is spherical and has no spin, and the rest of the core is frozen. The runs have no spin. The electron leaves the slab. Our own classical correction turns the thin slab, with a hole in every cell, into a thick solid with one hole. It treats the hole as a charge in a layered dielectric (after Komsa and Pasquarello, Phys. Rev. Lett. 110, 095505, 2013), whose permittivity is the slab's own answer to a field in r²SCAN. With a hole the bands' fillings are held, with few or no empty bands, so VASP's warnings of too few bands and of their order are expected. The energy is minimised until a step gains under 3 meV, or for at most 16 steps (twice, if those still gain over 30), in PBEsol from the ground state's orbitals, and then in each other functional from the last one's. That aims at the state which grows out of the ground state, though where the hole pulls an empty level down, electrons can drift into it. Charges are Bader's, from critic2, and count the hole's own. They're only a rough guide to a shift, since a hole makes its atom's basin swell, and the border between two atoms of one element moves easily. So a species' gain of Bader electrons overstates what the hole draws from the slab, most of all where its atom is bonded to the surface. A bond here is a distance within about 0.4 Å of the sum of two covalent radii. For H that is 0.3 Å, so a line's fragment may be named without an H that bridges to the surface.", "scale": "The calculation gives only differences, so each functional is made to match one measured line of each element, which no shift depends on: Al 2p3/2 at 72.7 eV from the Fermi level in aluminium (as given by Preobrajenski et al., 2021), with HSE06 made to match r²SCAN on AlCl3 gas instead; O 1s at 539.9 eV in H2O gas (as given by Ozaki et al., 2016); C 1s at 290.84 eV in CH4 gas (as given by Wang and Chong, 2025). ", "known_errors": "Our lab check was on OH, water and small molecules on oxides, half of them on TiO₂. r²SCAN missed 14 measured shifts between two lines of one element in one sample by 0.30 eV on average, or 11% of their mean size (HSE06 by 0.31 eV and PBEsol by 0.29 eV), and by 1.1 at most, and had the right sign in 14 of the 14 of 0.2 eV or more. It missed 4 distances between lines of unlike elements by 0.34 eV on average, or 0.16% (HSE06 by 0.26 eV and PBEsol by 0.53 eV), and by 0.5 at most. That met our own marks. It had no case like this one, with such a species on this sort of substrate, so these values' errors may be larger. The scale of Al is set in a metallic crystal, and carries over to other materials less well. On such scales r²SCAN's binding energies of gases were off from measurements by -0.1 to +0.1 eV for Sn, -1.2 to -0.3 eV for Ti, -1.1 to -0.3 eV for Cr, +0.3 to +0.4 eV for Fe and +0.2 to +0.9 eV for Co (at most 0.3%), and no other element was tested. A distance between such a line and another element's has that error too, and shifts between like compounds should be surer. On the molecules by which we chose the PAW files, r²SCAN's shifts differed on average from those of all-electron PySCF, whose whole core relaxes, by 0.15 eV for Al (6%; 6 molecules; 0.09 eV in the final-state part alone), 0.03 eV for O (2%; 8 molecules; 0.05 eV in the final-state part alone) and 0.05 eV for C (1%; 10 molecules; 0.03 eV in the final-state part alone). In tests on a few insulators and semiconductors, a line moved by 0.03 eV on average and 0.16 at most with the holes twice as far apart, at the same coverage (21 holes, in PBEsol); by 0.03 eV on average and 0.10 at most with a thicker slab (9 holes, in PBEsol); by 0.01 eV on average and 0.08 at most with a finer k-mesh (15 holes, in PBEsol); by 0.03 eV on average and 0.13 at most with a cutoff of 600 eV and exact projectors (9 holes, in r²SCAN). Between our thin slabs of one compound, the distance of the substrate's own lines from each other varies by up to about 0.4 eV (0.7 in SrTiO₃). No shift of a surface species from a free molecule was checked against measurements, and such a one also has the error of the face's vacuum level. The lines are for this coverage, and include the field of the species in the other cells. In three PBEsol tests outside metals, a quarter of the coverage moved a line by 0.14 to 0.37 eV, or 14 to 27% of the species' change to the vacuum level. A line also depends on its structure: bonds 0.02 Å shorter moved one molecule's Hf 4f by 0.22 eV.", "substrate": {"about": "Its own lines are of a hole on one atom near the clean slab's middle, which is only 6 Å under its outermost atoms, moved by their initial-state shifts to the mean of that element's atoms there.", "binding_energy_eV": {"Al 2p3/2": {"r²SCAN": 81.35, "HSE06": 81.29, "PBEsol": 80.93}, "O 1s": {"r²SCAN": 538.12, "HSE06": 538.08, "PBEsol": 538.04}}, "electronic_permittivity_in_the_slab's_middle_in_r²SCAN": 3.1, "change_of_the_vacuum_level_from_the_clean_face's_in_r²SCAN_eV": -0.7}, "lines": [{"line": "Al 2p3/2", "atom": "Al1", "which_is": "Al in C4H10AlO, bonded to O and C, and to 3 O of the surface", "atoms_like_it_with_itself": 1, "bond_lengths_ang": {"O": [1.85], "C": [1.94], "surface O": [1.89, 1.89, 2.2]}, "height_over_the_clean_face's_outermost_heavy_atom_ang": -1.3, "binding_energy_eV": {"r²SCAN": 81.23, "HSE06": 81.19, "PBEsol": 80.9}, "shifts": [{"from": "the substrate's own line", "eV": {"r²SCAN": -0.12, "HSE06": -0.1, "PBEsol": -0.03}, "initial-state_part_in_r²SCAN_eV": -0.19, "final-state_part_in_r²SCAN_eV": 0.07}, {"from": "free AlMe2(OiPr)'s Al bonded to O and 2 C", "eV": {"r²SCAN": 1.79, "HSE06": 1.76, "PBEsol": 1.53}, "initial-state_part_in_r²SCAN_eV": 2.93, "final-state_part_in_r²SCAN_eV": -1.14}], "in_r²SCAN": {"bader_charge_without_and_with_the_hole_e": [2.4, 2.65], "species'_gain_of_bader_electrons_with_the_hole": 0.35, "correction_for_the_hole's_images_already_included_eV": 2.61}}, {"line": "O 1s", "atom": "O2", "which_is": "O in C4H10AlO, bonded to C and Al, and to Al of the surface", "atoms_like_it_with_itself": 1, "bond_lengths_ang": {"C": [1.47], "Al": [1.85], "surface Al": [1.85]}, "height_over_the_clean_face's_outermost_heavy_atom_ang": -0.6, "binding_energy_eV": {"r²SCAN": 538.68, "HSE06": 538.66, "PBEsol": 538.66}, "shifts": [{"from": "the substrate's own line", "eV": {"r²SCAN": 0.55, "HSE06": 0.58, "PBEsol": 0.61}, "initial-state_part_in_r²SCAN_eV": 0.5, "final-state_part_in_r²SCAN_eV": 0.05}, {"from": "free AlMe2(OiPr)'s O bonded to C and Al", "eV": {"r²SCAN": 1.88, "HSE06": 1.91, "PBEsol": 1.74}, "initial-state_part_in_r²SCAN_eV": 2.92, "final-state_part_in_r²SCAN_eV": -1.04}], "in_r²SCAN": {"bader_charge_without_and_with_the_hole_e": [-1.43, -0.84], "species'_gain_of_bader_electrons_with_the_hole": 0.18, "correction_for_the_hole's_images_already_included_eV": 2.68}}, {"line": "C 1s", "atom": "C3", "which_is": "C in C4H10AlO, bonded to 3 H and Al", "atoms_like_it_with_itself": 1, "bond_lengths_ang": {"H": [1.09, 1.09, 1.09], "Al": [1.94]}, "height_over_the_clean_face's_outermost_heavy_atom_ang": 0.3, "binding_energy_eV": {"r²SCAN": 289.6, "HSE06": 289.65, "PBEsol": 289.6}, "shifts": [{"from": "free AlMe2(OiPr)'s C bonded to 3 H and Al", "eV": {"r²SCAN": 0.02, "HSE06": 0.03, "PBEsol": -0.08}, "initial-state_part_in_r²SCAN_eV": 1.22, "final-state_part_in_r²SCAN_eV": -1.2}], "in_r²SCAN": {"bader_charge_without_and_with_the_hole_e": [-0.78, -1.42], "species'_gain_of_bader_electrons_with_the_hole": 0.15, "correction_for_the_hole's_images_already_included_eV": 2.72}}, {"line": "C 1s", "atom": "C4", "which_is": "C in C4H10AlO, bonded to H, O and 2 C", "atoms_like_it_with_itself": 1, "bond_lengths_ang": {"H": [1.09], "O": [1.47], "C": [1.51, 1.51]}, "height_over_the_clean_face's_outermost_heavy_atom_ang": 0.7, "binding_energy_eV": {"r²SCAN": 292.94, "HSE06": 293.01, "PBEsol": 292.86}, "shifts": [{"from": "free AlMe2(OiPr)'s C bonded to H, O and 2 C", "eV": {"r²SCAN": 1.05, "HSE06": 1.07, "PBEsol": 0.92}, "initial-state_part_in_r²SCAN_eV": 1.97, "final-state_part_in_r²SCAN_eV": -0.92}], "in_r²SCAN": {"bader_charge_without_and_with_the_hole_e": [0.42, -0.6], "species'_gain_of_bader_electrons_with_the_hole": 0.14, "correction_for_the_hole's_images_already_included_eV": 2.78}}, {"line": "C 1s", "atom": "C5", "which_is": "C in C4H10AlO, bonded to 3 H and C", "atoms_like_it_with_itself": 1, "bond_lengths_ang": {"H": [1.09, 1.09, 1.09], "C": [1.51]}, "height_over_the_clean_face's_outermost_heavy_atom_ang": 1.4, "binding_energy_eV": {"r²SCAN": 290.82, "HSE06": 290.84, "PBEsol": 290.74}, "shifts": [{"from": "free AlMe2(OiPr)'s C bonded to 3 H and C", "eV": {"r²SCAN": 0.53, "HSE06": 0.54, "PBEsol": 0.42}, "initial-state_part_in_r²SCAN_eV": 1.46, "final-state_part_in_r²SCAN_eV": -0.93}], "in_r²SCAN": {"bader_charge_without_and_with_the_hole_e": [0.08, -1.1], "species'_gain_of_bader_electrons_with_the_hole": 0.12, "correction_for_the_hole's_images_already_included_eV": 2.88}}, {"line": "C 1s", "atom": "C6", "which_is": "C in C4H10AlO, bonded to 3 H and C", "atoms_like_it_with_itself": 1, "bond_lengths_ang": {"H": [1.09, 1.09, 1.1], "C": [1.51]}, "height_over_the_clean_face's_outermost_heavy_atom_ang": 0.6, "binding_energy_eV": {"r²SCAN": 291.09, "HSE06": 291.1, "PBEsol": 290.97}, "shifts": [{"from": "free AlMe2(OiPr)'s C bonded to 3 H and C", "eV": {"r²SCAN": 0.79, "HSE06": 0.8, "PBEsol": 0.65}, "initial-state_part_in_r²SCAN_eV": 1.89, "final-state_part_in_r²SCAN_eV": -1.1}], "in_r²SCAN": {"bader_charge_without_and_with_the_hole_e": [-0.01, -1.13], "species'_gain_of_bader_electrons_with_the_hole": 0.12, "correction_for_the_hole's_images_already_included_eV": 2.78}}, {"line": "O 1s", "atom": "O7", "which_is": "surface O bonded to 3 Al, and to Al of the species", "atoms_like_it_with_itself": 1, "bond_lengths_ang": {"Al": [1.81, 1.88, 1.96], "species Al": [2.2]}, "height_over_the_clean_face's_outermost_heavy_atom_ang": -2.7, "binding_energy_eV": {"r²SCAN": 538.21, "HSE06": 538.17, "PBEsol": 538.13}, "shifts": [{"from": "the substrate's own line", "eV": {"r²SCAN": 0.09, "HSE06": 0.09, "PBEsol": 0.08}, "initial-state_part_in_r²SCAN_eV": 0.23, "final-state_part_in_r²SCAN_eV": -0.14}], "in_r²SCAN": {"bader_charge_without_and_with_the_hole_e": [-1.69, -0.97], "correction_for_the_hole's_images_already_included_eV": 2.52}}, {"line": "O 1s", "atom": "O8", "which_is": "surface O bonded to 3 Al, and to Al of the species", "atoms_like_it_with_itself": 2, "bond_lengths_ang": {"Al": [1.85, 1.88, 2.08], "species Al": [1.89]}, "height_over_the_clean_face's_outermost_heavy_atom_ang": -2.6, "binding_energy_eV": {"r²SCAN": 538.75, "HSE06": 538.71, "PBEsol": 538.65}, "shifts": [{"from": "the substrate's own line", "eV": {"r²SCAN": 0.63, "HSE06": 0.63, "PBEsol": 0.6}, "initial-state_part_in_r²SCAN_eV": 0.67, "final-state_part_in_r²SCAN_eV": -0.04}], "in_r²SCAN": {"bader_charge_without_and_with_the_hole_e": [-1.68, -0.97], "range_of_the_like_atoms'_initial-state_shifts_from_this_one_eV": [0.0, 0.28], "correction_for_the_hole's_images_already_included_eV": 2.53}}, {"line": "Al 2p3/2", "atom": "Al9", "which_is": "surface Al bonded to 3 O and Cl, and to O of the species", "atoms_like_it_with_itself": 1, "bond_lengths_ang": {"O": [1.74, 1.85, 2.01], "Cl": [2.27], "species O": [1.85]}, "height_over_the_clean_face's_outermost_heavy_atom_ang": -1.8, "binding_energy_eV": {"r²SCAN": 81.72, "HSE06": 81.69, "PBEsol": 81.32}, "shifts": [{"from": "the substrate's own line", "eV": {"r²SCAN": 0.37, "HSE06": 0.4, "PBEsol": 0.39}, "initial-state_part_in_r²SCAN_eV": 0.3, "final-state_part_in_r²SCAN_eV": 0.07}], "in_r²SCAN": {"bader_charge_without_and_with_the_hole_e": [2.48, 2.84], "correction_for_the_hole's_images_already_included_eV": 2.58}}], "agreement_of_the_functionals": {"shifts_whose_sign_they_agree_on": 8, "shifts_whose_sign_they_disagree_on": 0, "other_shifts_within_0.1_eV_of_zero_in_one_or_more": 3, "their_mean_span": "0.11 eV, or 15% of the shifts' mean size"}, "clean_face's_top_atoms'_binding_energies_in_r²SCAN_eV": ["Al bonded to 3 O and Cl, 2.1 Å deep: 81.21", "O bonded to H and 3 Al, 2.6 Å deep: 540.58", "Al bonded to 6 O, 3.6 Å deep: 81.09", "O bonded to 3 Al, 2.8 Å deep: 537.76"], "structure": {"about": "In Å, with z along the outward normal. The atoms with lines are numbered, and the rest of the species and the slab's nearest atoms follow.", "cell_ang": [[12.576, 0.0, 0.0], [-6.288, 10.891, 0.0], [0.0, 0.0, 25.0]], "atoms": ["Al1 0.00 0.00 0.00", "O2 -1.53 0.79 0.68", "C3 1.05 -0.39 1.58", "C4 -2.06 0.95 2.05", "C5 -2.31 -0.38 2.71", "C6 -3.33 1.76 1.93", "O7 1.61 -0.58 -1.38", "O8 -0.03 1.37 -1.30", "Al9 -1.49 2.19 -0.52", "H 1.91 -1.04 1.47", "H 0.39 -0.88 2.30", "H 1.38 0.55 2.04", "H -2.88 -0.22 3.62", "H -1.39 -0.90 2.98", "H -2.90 -1.03 2.07", "H -1.31 1.52 2.61", "H -3.17 2.72 1.42", "H -4.11 1.20 1.41", "H -3.73 2.01 2.91", "O -1.86 3.56 -1.53", "Al 3.02 0.44 -0.85", "Al 1.12 2.46 -2.32", "Al 2.03 -2.17 -2.29", "O -0.87 -1.08 -1.28", "Al 0.26 -0.11 -2.73", "O -2.84 0.99 -1.41", "H -3.34 0.80 -0.61", "Cl -0.55 3.49 1.08", "H 0.28 3.90 -0.47", "O 0.61 -1.68 -3.60", "Cl -5.44 -1.24 1.27", "Cl 3.82 1.07 1.05", "O 1.35 1.05 -3.62", "O 3.07 -1.21 -3.62", "Cl -0.75 -3.16 1.30", "O 2.65 2.01 -1.55", "O -0.28 2.98 -3.55", "O -1.36 0.35 -3.51", "O 0.78 4.05 -1.36", "O 0.89 -3.30 -1.51", "O 3.59 -2.64 -1.53", "O 4.46 -0.21 -1.57", "Al -0.55 -2.79 -0.76"]}, "run_times": ["the ground state of a slab in VASP, in PBEsol and then r²SCAN and then HSE06, with its answer to a field (183 atoms): 3,078 s on 16 vCPUs (Intel Xeon).", "a core hole of a slab in VASP, in PBEsol and then r²SCAN and then HSE06, 9 runs (183 atoms): 1,258 to 1,987 s each on 16 vCPUs (AMD EPYC, Intel Xeon)."]}